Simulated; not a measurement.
{"formula": "MgZnTe2", "space_group": "I-42d", "property": "point defect", "of": {"defect": "Zn vacancy"}, "method": {"name": "r²SCAN+rVV10 supercell at one k-point, searched from several starting structures in PBEsol, corrected for its size, and set against HSE06's band edges", "program": "VASP 6.6.1, with our DFT code for the band edges and the permittivity, and pydefect 0.10.1 for the correction", "known_error": "This sort of defect wasn't checked systematically, but donors' levels deeper than 0.1 eV were 0.4 eV from measured ones on average, and anion vacancies' 0.6 eV, and localised holes were up to 0.8 eV too deep; formation energies were 0.5 eV off for Schottky and Frenkel pairs, nearly all in halides, and a like calculation of neutral oxygen vacancies was 0.8 eV off."}, "notes": ["Charges from +4 to −2 were calculated, in a supercell of 48 atoms whose images lie 11.7 Å apart. There, at one mean-value k-point, away from Γ, VASP relaxed 31 defect structures with PBEsol, and then, with r²SCAN+rVV10, the best at each charge that the defect held. A relaxation stops, often at its first step in the second functional, once it is predicted to gain under 4 meV more in the first or 8 meV in the second, and that gain is counted. One that runs out of steps may have up to 50 meV left. The size correction (after Kumagai and Oba) uses a static permittivity of 8.6 to 8.7 by axis.", "At a charge of 0 or above, the vacancy's holes can bond the anions around it in many ways. So further starting structures brought those anions together, or moved one towards the empty site. The most promising new structures, if any, were also relaxed in r²SCAN+rVV10, and count where it finds them clearly lower. A still lower one isn't ruled out.", "The remaining notes are on the crystal's structure and ground state.", "The gap in r²SCAN+rVV10 is typically 20 to 30% too narrow, by our tests.", "With spin–orbit coupling a gap in r²SCAN+rVV10 is usually too narrow, so it needn't be nearer the real one than the gap without."], "caution": "Some of these results are doubtful; see the notes after them.", "structure": {"cell": {"a": 6.289, "c": 12.42}, "sites": [["Mg", "4a", 0, 0, 0], ["Zn", "4b", 0, 0, 0.5], ["Te", "8d", 0.2686, 0.25, 0.125]], "relaxed_in": "r²SCAN+rVV10", "starting_structure": "a calculated one from the Alexandria database"}, "values": {"host_band_gap_eV": 2.79, "stable_charges": [0, -1, -2], "further_charges_may_be_stable": true, "transition_levels": [{"charges": "0/-1", "above_valence_band_eV": null, "below_conduction_band_eV": null}, {"charges": "-1/-2", "above_valence_band_eV": 1.14, "below_conduction_band_eV": 1.65, "kind": "hole localised at the defect"}], "formation_energy_with_fermi_level_at_valence_band_top_eV": {"0": null, "-1": 2.5, "-2": 3.64}, "formation_energy_with_fermi_level_in_mid_gap_eV": 0.85, "growth_for_these_energies": {"favours_the_defect": "most", "chemical_potentials_from_elements_at_0_K_eV": {"Zn": -0.98}, "in_equilibrium_with": ["the phases into which the crystal would decompose, in its place", "solid MgTe from the Materials Project", "solid ZnTe from the Materials Project", "solid MgTe₂ from the Materials Project"]}, "opposite_growth": {"chemical_potentials_from_elements_at_0_K_eV": {"Zn": 0.0}, "in_equilibrium_with": ["the phases into which the crystal would decompose, in its place", "elemental Zn"], "adds_to_formation_energy_eV": 0.98}, "unpaired_electrons": {"-1": 1, "-2": 0}, "capture_of_a_carrier": {"charge_before": -1, "captures": "electron", "zero_phonon_line_eV": 1.65, "relaxation_energy_eV": 0.38, "mean_phonon_energy_meV": 20, "huang_rhys_factor": 18.5, "classical_barrier_to_nonradiative_capture_eV": 1.06, "emission_peak_if_radiative_eV": 1.27, "emission_width_at_300_K_eV": 0.34}}, "ground_state": {"method": "r²SCAN+rVV10", "program": "our DFT code", "energy_above_hull_meV_per_atom": 16, "magnetic_order": "none"}, "notes_on_the_results": {"notes": ["Aligned by the mean electrostatic potential, HSE06's valence-band top lies 0.27 eV below r²SCAN+rVV10's, and its conduction-band bottom 0.09 eV above r²SCAN+rVV10's, whose gap is 2.43 eV with the supercell's settings. These values leave out spin–orbit coupling, which narrows the ground state's gap by 0.26 eV. Unless it is said below, a deep level stays put while those edges move, so its depth changes by that edge's shift.", "The level (0/−1) isn't given: a further hole may well be held like the one before it, but this method can't show how deeply. At the level (−1/−2) the hole is localised on a single Te (one with 2 Mg and 1 Zn neighbours). Its energy is taken from the orbital that it empties, in the distorted cell with that orbital filled, since r²SCAN would spread it out, and moves with the valence-band top from r²SCAN to HSE06. It isn't known whether the defect can turn positive.", "At a charge of −2, its 4 nearest Te (at first 2.65 Å away) move about 0.1 Å inwards. At a charge of −1 the defect has the localised hole. 64% of its orbital is on one Te, with 8% on another Te nearby. The first Te's bond to Zn, of 2.58 Å, lengthens by 0.10 Å, and its 2 bonds to Mg, of 2.72 Å, lengthen by 0.09 Å. The Te moves 0.35 Å relative to those neighbours.", "These energies put the crystal 16 meV per atom above its competing phases of other formulas, which is within the functional's error, so it is taken as level with them, which narrows the chemical potentials' range or fixes them.", "At a charge of −1 the defect can capture an electron from the conduction-band bottom, which frees 1.65 eV. The atoms then move, by 5.3 amu^½ Å in mass-weighted distance, and give 0.38 eV to phonons, so the emission peaks at 1.27 eV. Of that relaxation, 0.08 eV is the correction for the cell's size, mostly for the ions' polarisation beyond it. The motion and its forces are only those within the cell. By the forces that set off that motion, the phonons' mean energy is 20 meV, and so the Huang–Rhys factor is 18. That makes the band 0.21 eV wide at half its height in the cold, and 0.34 eV at 300 K. The two states' parabolas cross 1.1 eV up, which is the classical barrier to capture without light. Any error in HSE06's gap passes into these energies. Stiff modes rule the phonons' mean energy, so the Huang–Rhys factor is a lower bound. In our tests in GaN, this method's emission peaks were 0.15 to 0.9 eV too low.", "These further numbers aren't settled. States at a charge of +2 and 0 aren't counted, since this method can't put a further, loosely held hole on the same footing as the trapped first one. If they are counted, then by r²SCAN+rVV10's own states, at +4, +3, +2, +1, 0, −1 and −2, without the trapped one, (+2/0) lies 0.22 eV above the valence-band top, and (0/−1) lies 0.71 eV above the valence-band top. A carrier in a wide orbital is counted from its band edge there, and moves with it from r²SCAN to HSE06. The energy of so spread a hole depends on the cell. At its one k-point, the perfect crystal's highest filled level lies 0.11 eV below the valence-band top.", "These numbers aren't settled, and are only for information. With the Fermi level at the valence-band top, the formation energy came out at 2.39 eV or less at a charge of 0. A bound isn't a run's energy, but that of the next charge with a weakly bound carrier added.", "With the Fermi level less than 0.97 eV below the conduction-band bottom its energy is below zero, so it would form until it had pushed the Fermi level back.", "HSE06 often makes so wide a gap too narrow, by a few tenths of an eV or, in the widest, by over 2 eV, so levels may lie further from one edge or both than is given, and one just inside the true gap may be missed. The edges' error also passes into the formation energies of charged states, and of those with a shallow or localised carrier."]}, "run_times": {"this_property": ["Our DFT code, r²SCAN single point, 2 runs (8 atoms): 8 s (36 k-points) and 10 s (147 k-points) on 4 vCPUs (AMD EPYC).", "Our DFT code, r²SCAN single point with band energies, 3 runs (8 atoms): from 8 s (36 k-points, bands at 3 k-points) to 14 s (36 k-points, bands at 39 k-points) on 4 vCPUs (AMD EPYC), summing to 34 s.", "Our DFT code, HSE06 single point with band energies (8 atoms, 75 k-points, bands at 3 k-points): 77 s on 16 vCPUs (AMD EPYC).", "Our DFT code, r²SCAN DFPT Γ-point phonons, permittivity and Born charges with their ground state (8 atoms, 75 k-points, further k-points of its own for the field's response): 46 s on 16 vCPUs (AMD EPYC).", "pydefect, finite-size charge corrections, 40 runs: 2 to 4 s each on 4 vCPUs, summing to 98 s.", "Its runs, timed or not, include those on the perfect crystal, and any on an element, but not those behind its hull of competing phases."]}}